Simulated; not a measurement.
{"formula": "C13H9ClO4", "space_group": "P2_1", "property": "refractive index and optical absorption", "method": {"name": "r²SCAN+rVV10 by independent particles, moved to HSE06's gap, without excitons, local fields, phonons or spin–orbit coupling", "program": "dft", "known_error": "In our tests on three crystals of molecules or rare-gas atoms the refractive index was 6 to 9% too high, partly because their relaxed cells are denser than the measured ones."}, "notes": ["Local fields, which are strong in a molecule or a molecular ion, would lower the index most along its bonds, and can halve the birefringence, though they hardly changed a carbonate's.", "The onsets rest on HSE06's gap, which is too narrow in such crystals, and leave out excitons, which lower a real edge and so take back much of that error, or reverse it. In our two tests, that gap lay 0.3 and 0.4 eV above the measured edge of absorption.", "Coordinates of k are in the reciprocal axes of the conventional cell.", "The remaining notes are on the crystal's structure and ground state.", "In a crystal of molecules, the gap in r²SCAN+rVV10 was typically 35 to 45% narrower than by G₀W₀ in our tests."], "values": {"refractive_index_at_long_wavelengths": 1.91, "electronic_permittivity": 3.65, "refractive_index_at_589_nm": 2.05, "refractive_index_at_589_nm_by_polarisation": {"along b": 1.9, "at 49° from c": 1.91, "at 37° from a": 2.33}, "birefringence_at_long_wavelengths": 0.296, "birefringence_at_589_nm": 0.43, "abbe_number": 6.3, "onset_of_direct_absorption_at_1_per_μm_eV": 2.91, "onset_above_band_gap_eV": 0.08, "onset_of_direct_absorption_at_10_per_μm_eV": 3.15, "direct_absorption_at_589_nm_per_μm": 0, "efficiency_of_an_ideal_solar_cell_0.5_μm_thick_by_direct_absorption_percent": 5.5}, "structure": {"cell": {"a": 5.099, "b": 9.033, "c": 11.977, "beta": 101.92}, "sites": [["C", "2a", -0.0024, 0, 0.1021], ["C", "2a", 0.0489, 0.6079, 0.8037], ["C", "2a", 0.0537, 0.0758, 0.3906], ["C", "2a", 0.1153, 0.5277, 0.7039], ["C", "2a", 0.1616, 0.3692, 0.9101], ["C", "2a", 0.2015, 0.5306, 0.2277], ["C", "2a", 0.2514, 0.1763, 0.3577], ["C", "2a", 0.2665, 0.7193, 0.8547], ["C", "2a", 0.3053, 0.4081, 0.7265], ["C", "2a", 0.3143, 0.3283, 0.8324], ["C", "2a", 0.3748, 0.6615, 0.2315], ["C", "2a", 0.4549, 0.361, 0.6521], ["C", "2a", 0.477, 0.1987, 0.8458], ["H", "2a", -0.0045, 0.5637, 0.2282], ["H", "2a", 0.1582, 0.2973, 0.9823], ["H", "2a", 0.2013, 0.4662, 0.1511], ["H", "2a", 0.2055, 0.7806, 0.9237], ["H", "2a", 0.2742, 0.4622, 0.3029], ["H", "2a", 0.2955, 0.7961, 0.7878], ["H", "2a", 0.456, 0.6625, 0.8866], ["H", "2a", 0.4561, 0.4102, 0.57], ["H", "2a", 0.4819, 0.1271, 0.9187], ["O", "2a", 0.1514, 0.0362, 0.0398], ["O", "2a", 0.1917, 0.1892, 0.2423], ["O", "2a", 0.3791, 0.7448, 0.3268], ["O", "2a", 0.4424, 0.237, 0.4161], ["Cl", "2a", 0.0783, 0.0235, 0.5286]], "relaxed_in": "r²SCAN+rVV10", "starting_structure": "a measured one from the Crystallography Open Database"}, "ground_state": {"method": "r²SCAN+rVV10", "program": "dft", "energy_above_hull_meV_per_atom": 291, "magnetic_order": "none"}, "notes_on_the_results": {"notes": ["Every transition is moved up by 0.66 eV, which makes the least direct gap 2.85 eV, as in HSE06. That is also its band gap, to within 0.02 eV.", "The transition across r²SCAN+rVV10's least direct gap, at the zone-boundary point k = (0.5, 0, 0), is weak: its Kane energy 2|p|²/m is 0.07 eV, as a mean over polarisations. The first transition at that point whose mean Kane energy is 1 eV or more lies 0.33 eV higher.", "The polarisations' onsets lie close together: their spread, from where one reaches 1 per μm to where all do, is 0.06 eV.", "Up to 10 eV, the mean ε₂, smoothed by 0.1 eV, has 5 peaks, of which the lowest in energy and the most prominent are 5.2 at 3.3 eV, 1.5 at 5.6 eV, 2.0 at 7.5 eV and 1.7 at 9.2 eV.", "Sunlight (AM1.5G) offers 2.9 mA/cm² above the band gap of 2.83 eV, of which a film 500 nm thick on a mirror, with no reflection at its front, absorbs 2.4. With only the radiative loss of a perfect absorber with that gap, a film's efficiency would be 5.5%.", "The remaining notes are on the crystal's structure and ground state.", "Its volume ends 8% smaller than in the measured structure from which it began. The calculation leaves out thermal and zero-point expansion."]}, "run_times": {"this_property": ["HSE06 single point with band energies (54 atoms, 20 k-points, bands at 6 k-points): 50 s on 32 vCPUs (Intel Xeon).", "r²SCAN+rVV10 single point with independent-particle optics (54 atoms, 36 k-points, 223 bands, k·p interpolation between the k-points): 43 s on 16 vCPUs (AMD EPYC).", "r²SCAN+rVV10 single point with independent-particle optics (54 atoms, 36 k-points, 1 k-point for the optics, 70 empty bands): 76 s on 16 vCPUs (Intel Xeon).", "Together these used 58 vCPU-minutes."]}}